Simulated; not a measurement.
{"formula": "Mg2Si", "space_group": "Fm-3m", "property": "sound speeds, the Debye temperature, and rough estimates of the thermal conductivity", "method": {"name": "Christoffel's equation for sound, starting from the crystal as relaxed in PBE", "program": "dft", "run_in": "PBE", "by_quantity": ["Debye temperature, longitudinal speed of sound, transverse speed of sound: PBE, from the elastic constants"], "in_general": "The elastic constants, from strained cells in the ground state's own method, give the speeds and the Debye temperature. Cahill's model gives the conductivity of a glass, and Slack's formula a rough one for the crystal, with no scattering calculated and the anharmonicity guessed from Poisson's ratio. In our test on 51 measured crystals, with r²SCAN's elastic constants, Slack's was typically off by a factor of 2.6, either way. The ground state's own program gives the stresses. Our own scripts fit the elastic constants to them, and apply the published formulas."}, "values": {"longitudinal_sound_speed_of_a_polycrystal_in_km/s": 7.63, "shear_sound_speed_of_a_polycrystal_in_km/s": 4.8, "Debye_mean_of_the_sound_speeds_in_km/s": 5.29, "highest_sound_speed_in_any_direction_in_km/s": 7.67, "lowest_sound_speed_in_any_direction_in_km/s": 4.77, "acoustic_impedance_of_a_polycrystal_in_MRayl": 15.1, "Debye_temperature_from_the_elastic_constants_in_K": 566, "least_lattice_thermal_conductivity_at_300_K_by_Cahill's_model_in_W/(m_K)": 1.03, "lattice_thermal_conductivity_at_300_K_by_Slack's_formula_in_W/(m_K)": 49.4}, "structure": {"cell": {"a": 6.364}, "sites": [["Mg", "8c", 0.25, 0.25, 0.25], ["Si", "4a", 0, 0, 0]], "relaxed_in": "PBE", "starting_structure": "a measured one from the Crystallography Open Database"}, "notes_on_the_results": {"notes": ["Sound, from the elastic constants by the DFT code's PBE: in a polycrystal 7.63 km/s lengthwise and 4.80 in shear, from a bulk modulus of 54.1 GPa, a shear modulus of 45.6 GPa and a density of 1.98 g/cm³. Its acoustic impedance is 15.1 MRayl.", "The three waves' speeds in km/s are 7.67, 4.77 and 4.77 along a. Over all directions they range from 4.77 to 7.67.", "Debye temperature: 566 K, from a mean speed of 5.29 km/s, which is over the single crystal's directions and weights the slowest waves most.", "Cahill's model gives 1.03 W/(m K) at 300 K for the conductivity that its lattice would have as a glass, which is roughly the least that it could have.", "Slack's formula gives 49 W/(m K) at 300 K, for 3 atoms in the primitive cell and a Grüneisen parameter of 1.18, which is only guessed from Poisson's ratio, 0.17. No scattering of phonons was calculated."]}, "run_times": {"this_calculation": ["PBE relaxation in a fixed cell for the elastic constants, 2 runs (3 atoms, 16×16×16 k-mesh, 3 steps): 7 to 20 s each on 16 vCPUs (Intel Xeon)."]}}